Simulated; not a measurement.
{"material": "amorphous Ba₀.₆Ti₀.₄O₁.₄ on GaN", "family": "amorphous insulators on GaN and silicon carbide", "design": {"channel": "GaN", "host": "Ba", "guest": "Ti", "share": 0.4, "nitrogen": 0}, "what": "one periodic stack of amorphous Ba₀.₆Ti₀.₄O₁.₄ and GaN(0001), with two interfaces", "formula": "Ba25Ga120Ti17H18N120O68", "method": "Quenched from the melt with the learned potential PET-MAD, and partly relaxed in r²SCAN with the channel's inner planes held. The barriers use this stack's line-up, HSE06 edges for the channel, and dielectric-dependent PBE0 edges for the vibrating glass. The channel is two mirrored halves, whose backs are capped with hydrogen and face each other across a gap.", "check_against_measurements": {"summary": "Barriers for holes were compared with 18 photoemission values from three groups, mostly of simple oxides on GaN. A change of insulator within one group's values was 0.63 eV off, against 1.03 eV for predicting no change, but among the metal oxides alone it was hardly better than predicting no change. Barriers for electrons failed the same check (1.6 eV off, no better than no change), and oxynitrides, the interface's own dipole and the other properties are unchecked.", "properties": {"barrier for holes": {"bar": "missed, with an error in a change of 0.63 eV, where 0.5 was allowed and predicting no change gives 1.03", "least_change_taken_as_resolved": "0.65 eV"}}, "failed": {"barrier for electrons": "an error in a change of 1.63 eV, against a bar of 0.50 and 1.60 for predicting no change"}}, "known_limit": "Against 12 measured cases on GaN and SiC, ten of this method's conduction edges were within about 0.8 eV, as often high as low. MgO's was about 3 eV too low, and that of an oxide of Al and Ti 1.5 eV too high. So a change in the barrier for electrons between insulators was no better than predicting none.", "caveats": ["By our own rule, a cell is partly crystallised if its cations' strongest Bragg peak is over half a perfect crystal's. Glassy ones have 0.15 to 0.4 of it, and some lie between.", "The hybrid's gaps of these glasses can miss those of real films by about 2 eV either way. Silica's is 9.9 eV against a measured 8.9 (Afanas'ev and Stesmans, 2000), and MgO's barriers on GaN are 2.3 eV for holes and 0.1 for electrons, against a measured 1.2 and 2.8 (Supardan and colleagues, 2019)."], "quench_ps": 13.8, "partly_crystallised": false, "strongest_bragg_peak_of_the_cations": 0.193, "barriers_ev": {"electrons": 1.604, "holes": 0.861}, "r2scan_gap_at_one_k_point_ev": 2.269, "largest_force_left_ev_angstrom": 0.774, "structure_from_learned_potential": {"lattice_angstrom": [[9.567, 5.524, 0.0], [-9.567, 5.524, 0.0], [0.0, 0.0, 50.615]], "sites_fractional": [["Ga", 0.9994, 0.5032, 0.555], ["Ga", 0.1703, 0.835, 0.5552], ["Ga", 0.0013, 0.0035, 0.5555], ["Ga", 0.1593, 0.3352, 0.554], ["Ga", 0.3351, 0.6688, 0.5553], ["Ga", 0.3343, 0.1681, 0.5523], ["Ga", 0.4964, 0.501, 0.5536], ["Ga", 0.6711, 0.8392, 0.5544], ["Ga", 0.5012, 0.0018, 0.5542], ["Ga", 0.6654, 0.332, 0.5545], ["Ga", 0.8323, 0.6684, 0.5536], ["Ga", 0.8329, 0.1697, 0.5533], ["N", 0.1678, 0.6681, 0.5423], ["N", 0.3335, 0.9998, 0.5411], ["N", 0.1664, 0.1697, 0.542], ["N", 0.3303, 0.5009, 0.5421], ["N", 0.5008, 0.8344, 0.5423], ["N", 0.5007, 0.3357, 0.5413], ["N", 0.6651, 0.6693, 0.5416], ["N", 0.837, 0.0047, 0.5412], ["N", 0.6656, 0.1679, 0.5413], ["N", 0.8326, 0.5006, 0.5419], ["N", 0.0024, 0.8357, 0.5429], ["N", 0.9956, 0.3375, 0.5407], ["Ga", 0.1668, 0.6667, 0.5035], ["Ga", 0.3333, 0.9993, 0.5029], ["Ga", 0.166, 0.1668, 0.5032], ["Ga", 0.3328, 0.5002, 0.5032], ["Ga", 0.5001, 0.8333, 0.5034], ["Ga", 0.5006, 0.3338, 0.5028], ["Ga", 0.6665, 0.6673, 0.503], ["Ga", 0.8341, 0.0007, 0.503], ["Ga", 0.6665, 0.1669, 0.5029], ["Ga", 0.8335, 0.4997, 0.5032], ["Ga", 0.0009, 0.8341, 0.5036], ["Ga", 0.9992, 0.3341, 0.5027], ["N", 0.0, 0.5, 0.4904], ["N", 0.1667, 0.8333, 0.4904], ["N", 0.0, 0.0, 0.4904], ["N", 0.1667, 0.3333, 0.4904], ["N", 0.3333, 0.6667, 0.4904], ["N", 0.3333, 0.1667, 0.4904], ["N", 0.5, 0.5, 0.4904], ["N", 0.6667, 0.8333, 0.4904], ["N", 0.5, 0.0, 0.4904], ["N", 0.6667, 0.3333, 0.4904], ["N", 0.8333, 0.6667, 0.4904], ["N", 0.8333, 0.1667, 0.4904], ["Ga", 0.0, 0.5, 0.4517], ["Ga", 0.1667, 0.8333, 0.4517], ["Ga", 0.0, 0.0, 0.4517], ["Ga", 0.1667, 0.3333, 0.4517], ["Ga", 0.3333, 0.6667, 0.4517], ["Ga", 0.3333, 0.1667, 0.4517], ["Ga", 0.5, 0.5, 0.4517], ["Ga", 0.6667, 0.8333, 0.4517], ["Ga", 0.5, 0.0, 0.4517], ["Ga", 0.6667, 0.3333, 0.4517], ["Ga", 0.8333, 0.6667, 0.4517], ["Ga", 0.8333, 0.1667, 0.4517], ["N", 0.1667, 0.6667, 0.4391], ["N", 0.3333, 1.0, 0.4391], ["N", 0.1667, 0.1667, 0.4391], ["N", 0.3333, 0.5, 0.4391], ["N", 0.5, 0.8333, 0.4391], ["N", 0.5, 0.3333, 0.4391], ["N", 0.6667, 0.6667, 0.4391], ["N", 0.8333, 1.0, 0.4391], ["N", 0.6667, 0.1667, 0.4391], ["N", 0.8333, 0.5, 0.4391], ["N", 0.0, 0.8333, 0.4391], ["N", 1.0, 0.3333, 0.4391], ["Ga", 0.1667, 0.6667, 0.4004], ["Ga", 0.3333, 1.0, 0.4004], ["Ga", 0.1667, 0.1667, 0.4004], ["Ga", 0.3333, 0.5, 0.4004], ["Ga", 0.5, 0.8333, 0.4004], ["Ga", 0.5, 0.3333, 0.4004], ["Ga", 0.6667, 0.6667, 0.4004], ["Ga", 0.8333, 1.0, 0.4004], ["Ga", 0.6667, 0.1667, 0.4004], ["Ga", 0.8333, 0.5, 0.4004], ["Ga", 0.0, 0.8333, 0.4004], ["Ga", 1.0, 0.3333, 0.4004], ["N", 0.0, 0.5, 0.3877], ["N", 0.1667, 0.8333, 0.3877], ["N", 0.0, 0.0, 0.3877], ["N", 0.1667, 0.3333, 0.3877], ["N", 0.3333, 0.6667, 0.3877], ["N", 0.3333, 0.1667, 0.3877], ["N", 0.5, 0.5, 0.3877], ["N", 0.6667, 0.8333, 0.3877], ["N", 0.5, 0.0, 0.3877], ["N", 0.6667, 0.3333, 0.3877], ["N", 0.8333, 0.6667, 0.3877], ["N", 0.8333, 0.1667, 0.3877], ["Ga", 0.0, 0.5, 0.3491], ["Ga", 0.1667, 0.8333, 0.3491], ["Ga", 0.0, 0.0, 0.3491], ["Ga", 0.1667, 0.3333, 0.3491], ["Ga", 0.3333, 0.6667, 0.3491], ["Ga", 0.3333, 0.1667, 0.3491], ["Ga", 0.5, 0.5, 0.3491], ["Ga", 0.6667, 0.8333, 0.3491], ["Ga", 0.5, 0.0, 0.3491], ["Ga", 0.6667, 0.3333, 0.3491], ["Ga", 0.8333, 0.6667, 0.3491], ["Ga", 0.8333, 0.1667, 0.3491], ["N", 0.1667, 0.6667, 0.3364], ["N", 0.3333, 1.0, 0.3364], ["N", 0.1667, 0.1667, 0.3364], ["N", 0.3333, 0.5, 0.3364], ["N", 0.5, 0.8333, 0.3364], ["N", 0.5, 0.3333, 0.3364], ["N", 0.6667, 0.6667, 0.3364], ["N", 0.8333, 1.0, 0.3364], ["N", 0.6667, 0.1667, 0.3364], ["N", 0.8333, 0.5, 0.3364], ["N", 0.0, 0.8333, 0.3364], ["N", 1.0, 0.3333, 0.3364], ["H", 0.3333, 1.0, 0.3163], ["H", 0.1667, 0.1667, 0.3163], ["H", 0.3333, 0.5, 0.3163], ["H", 0.5, 0.8333, 0.3163], ["H", 0.6667, 0.6667, 0.3163], ["H", 0.6667, 0.1667, 0.3163], ["H", 0.8333, 0.5, 0.3163], ["H", 0.0, 0.8333, 0.3163], ["H", 1.0, 0.3333, 0.3163], ["Ga", 0.0114, 0.5056, 0.9988], ["Ga", 0.1697, 0.8376, 0.9973], ["Ga", 0.9937, 0.9995, 0.0094], ["Ga", 0.1634, 0.3276, 0.0009], ["Ga", 0.3506, 0.6567, 0.003], ["Ga", 0.3403, 0.1712, 0.9973], ["Ga", 0.4916, 0.5096, 0.0021], ["Ga", 0.6657, 0.8306, 0.9959], ["Ga", 0.4985, 0.9987, 0.9984], ["Ga", 0.6656, 0.3463, 0.9967], ["Ga", 0.8325, 0.665, 0.0059], ["Ga", 0.8313, 0.1723, 0.9991], ["N", 0.1796, 0.6722, 0.0111], ["N", 0.3333, 0.0025, 0.0119], ["N", 0.1666, 0.1623, 0.0128], ["N", 0.3201, 0.4846, 0.0169], ["N", 0.5072, 0.8352, 0.0125], ["N", 0.4996, 0.3421, 0.0122], ["N", 0.6689, 0.6698, 0.013], ["N", 0.8277, 0.0028, 0.0126], ["N", 0.6643, 0.1741, 0.0108], ["N", 0.8418, 0.5028, 0.0119], ["N", 0.9996, 0.8331, 0.0132], ["N", 0.9991, 0.3342, 0.0129], ["Ga", 0.1685, 0.6675, 0.0503], ["Ga", 0.3338, 0.0007, 0.0503], ["Ga", 0.1706, 0.1696, 0.0519], ["Ga", 0.3316, 0.4982, 0.0537], ["Ga", 0.5016, 0.8349, 0.051], ["Ga", 0.5001, 0.334, 0.0506], ["Ga", 0.6657, 0.6677, 0.0519], ["Ga", 0.8289, 0.0004, 0.0518], ["Ga", 0.6657, 0.1677, 0.05], ["Ga", 0.834, 0.4974, 0.0513], ["Ga", 0.0018, 0.8323, 0.0528], ["Ga", 0.0001, 0.3335, 0.0511], ["N", 0.0, 0.5, 0.064], ["N", 0.1667, 0.8333, 0.064], ["N", 0.0, 0.0, 0.064], ["N", 0.1667, 0.3333, 0.064], ["N", 0.3333, 0.6667, 0.064], ["N", 0.3333, 0.1667, 0.064], ["N", 0.5, 0.5, 0.064], ["N", 0.6667, 0.8333, 0.064], ["N", 0.5, 0.0, 0.064], ["N", 0.6667, 0.3333, 0.064], ["N", 0.8333, 0.6667, 0.064], ["N", 0.8333, 0.1667, 0.064], ["Ga", 0.0, 0.5, 0.1026], ["Ga", 0.1667, 0.8333, 0.1026], ["Ga", 0.0, 0.0, 0.1026], ["Ga", 0.1667, 0.3333, 0.1026], ["Ga", 0.3333, 0.6667, 0.1026], ["Ga", 0.3333, 0.1667, 0.1026], ["Ga", 0.5, 0.5, 0.1026], ["Ga", 0.6667, 0.8333, 0.1026], ["Ga", 0.5, 0.0, 0.1026], ["Ga", 0.6667, 0.3333, 0.1026], ["Ga", 0.8333, 0.6667, 0.1026], ["Ga", 0.8333, 0.1667, 0.1026], ["N", 0.1667, 0.6667, 0.1153], ["N", 0.3333, 1.0, 0.1153], ["N", 0.1667, 0.1667, 0.1153], ["N", 0.3333, 0.5, 0.1153], ["N", 0.5, 0.8333, 0.1153], ["N", 0.5, 0.3333, 0.1153], ["N", 0.6667, 0.6667, 0.1153], ["N", 0.8333, 1.0, 0.1153], ["N", 0.6667, 0.1667, 0.1153], ["N", 0.8333, 0.5, 0.1153], ["N", 0.0, 0.8333, 0.1153], ["N", 1.0, 0.3333, 0.1153], ["Ga", 0.1667, 0.6667, 0.1539], ["Ga", 0.3333, 1.0, 0.1539], ["Ga", 0.1667, 0.1667, 0.1539], ["Ga", 0.3333, 0.5, 0.1539], ["Ga", 0.5, 0.8333, 0.1539], ["Ga", 0.5, 0.3333, 0.1539], ["Ga", 0.6667, 0.6667, 0.1539], ["Ga", 0.8333, 1.0, 0.1539], ["Ga", 0.6667, 0.1667, 0.1539], ["Ga", 0.8333, 0.5, 0.1539], ["Ga", 0.0, 0.8333, 0.1539], ["Ga", 1.0, 0.3333, 0.1539], ["N", 0.0, 0.5, 0.1666], ["N", 0.1667, 0.8333, 0.1666], ["N", 0.0, 0.0, 0.1666], ["N", 0.1667, 0.3333, 0.1666], ["N", 0.3333, 0.6667, 0.1666], ["N", 0.3333, 0.1667, 0.1666], ["N", 0.5, 0.5, 0.1666], ["N", 0.6667, 0.8333, 0.1666], ["N", 0.5, 0.0, 0.1666], ["N", 0.6667, 0.3333, 0.1666], ["N", 0.8333, 0.6667, 0.1666], ["N", 0.8333, 0.1667, 0.1666], ["Ga", 0.0, 0.5, 0.2052], ["Ga", 0.1667, 0.8333, 0.2052], ["Ga", 0.0, 0.0, 0.2052], ["Ga", 0.1667, 0.3333, 0.2052], ["Ga", 0.3333, 0.6667, 0.2052], ["Ga", 0.3333, 0.1667, 0.2052], ["Ga", 0.5, 0.5, 0.2052], ["Ga", 0.6667, 0.8333, 0.2052], ["Ga", 0.5, 0.0, 0.2052], ["Ga", 0.6667, 0.3333, 0.2052], ["Ga", 0.8333, 0.6667, 0.2052], ["Ga", 0.8333, 0.1667, 0.2052], ["N", 0.1667, 0.6667, 0.2179], ["N", 0.3333, 1.0, 0.2179], ["N", 0.1667, 0.1667, 0.2179], ["N", 0.3333, 0.5, 0.2179], ["N", 0.5, 0.8333, 0.2179], ["N", 0.5, 0.3333, 0.2179], ["N", 0.6667, 0.6667, 0.2179], ["N", 0.8333, 1.0, 0.2179], ["N", 0.6667, 0.1667, 0.2179], ["N", 0.8333, 0.5, 0.2179], ["N", 0.0, 0.8333, 0.2179], ["N", 1.0, 0.3333, 0.2179], ["H", 0.3333, 1.0, 0.238], ["H", 0.1667, 0.1667, 0.238], ["H", 0.3333, 0.5, 0.238], ["H", 0.5, 0.8333, 0.238], ["H", 0.6667, 0.6667, 0.238], ["H", 0.6667, 0.1667, 0.238], ["H", 0.8333, 0.5, 0.238], ["H", 0.0, 0.8333, 0.238], ["H", 1.0, 0.3333, 0.238], ["O", 0.3393, 0.1916, 0.9621], ["O", 0.2822, 0.1015, 0.8452], ["Ti", 0.8045, 0.4835, 0.7801], ["Ba", 0.2271, 0.5545, 0.6803], ["Ti", 0.6548, 0.4959, 0.6027], ["Ti", 0.1841, 0.6429, 0.611], ["O", 0.1373, 0.4763, 0.632], ["O", 0.7718, 0.3428, 0.7136], ["Ba", 0.006, 0.7217, 0.9025], ["Ba", 0.7981, 0.0222, 0.8084], ["Ti", 0.983, 0.3346, 0.613], ["O", 0.1711, 0.9441, 0.7713], ["O", 0.1571, 0.314, 0.9642], ["O", 0.4641, 0.1724, 0.8929], ["O", 0.9909, 0.004, 0.5922], ["O", 0.2531, 0.7463, 0.9018], ["O", 0.8539, 0.2012, 0.9629], ["O", 0.2264, 0.0144, 0.6347], ["O", 0.1932, 0.4766, 0.768], ["Ba", 0.8433, 0.0993, 0.6728], ["Ba", 0.6326, 0.6778, 0.8591], ["O", 0.8677, 0.3653, 0.7769], ["O", 0.6588, 0.3353, 0.5916], ["Ba", 0.2528, 0.7333, 0.753], ["Ba", 0.633, 0.1796, 0.9355], ["Ba", 0.661, 0.367, 0.6678], ["O", 0.8241, 0.1746, 0.5903], ["O", 0.6634, 0.3946, 0.9625], ["O", 0.7303, 0.9284, 0.7126], ["O", 0.6935, 0.9867, 0.9108], ["O", 0.8801, 0.593, 0.8108], ["O", 0.2721, 0.2917, 0.8752], ["Ba", 0.1229, 0.8518, 0.8198], ["Ba", 0.2182, 0.5266, 0.8781], ["Ba", 0.4716, 0.4282, 0.9382], ["O", 0.6981, 0.8702, 0.5901], ["O", 0.157, 0.2887, 0.6947], ["O", 0.4634, 0.9519, 0.7228], ["Ba", 0.5457, 0.7408, 0.6293], ["Ba", 0.3075, 0.7377, 0.9466], ["O", 0.4924, 0.9754, 0.9632], ["O", 0.1336, 0.8314, 0.9624], ["O", 0.6166, 0.3806, 0.7811], ["O", 0.3303, 0.1501, 0.5888], ["O", 0.0488, 0.605, 0.8558], ["Ti", 0.3379, 0.0191, 0.6084], ["Ti", 0.6982, 0.8384, 0.9261], ["O", 0.7814, 0.5619, 0.8699], ["O", 0.9821, 0.1872, 0.6308], ["Ba", 0.9401, 0.0829, 0.8823], ["O", 0.8554, 0.8516, 0.9129], ["O", 0.4121, 0.2273, 0.6932], ["O", 0.0132, 0.5175, 0.5924], ["Ti", 0.2338, 0.2648, 0.8346], ["Ti", 0.2979, 0.1412, 0.8806], ["O", 0.3379, 0.6742, 0.5927], ["Ba", 0.9776, 0.7933, 0.6286], ["O", 0.6539, 0.5351, 0.6363], ["O", 0.0326, 0.3395, 0.9144], ["O", 0.5335, 0.9894, 0.8249], ["Ti", 0.173, 0.1073, 0.7699], ["Ti", 0.0207, 0.3408, 0.9489], ["Ti", 0.6568, 0.1522, 0.6153], ["O", 0.5577, 0.7629, 0.8006], ["Ba", 0.0936, 0.026, 0.9459], ["O", 0.4479, 0.6873, 0.732], ["O", 0.9955, 0.0708, 0.7661], ["O", 0.6791, 0.0218, 0.6319], ["Ti", 0.8934, 0.5295, 0.7181], ["Ti", 0.4415, 0.8, 0.819], ["Ti", 0.5376, 0.8407, 0.712], ["O", 0.0567, 0.2238, 0.8351], ["O", 0.2162, 0.7404, 0.6409], ["O", 0.8126, 0.9121, 0.847], ["Ba", 0.9, 0.8468, 0.7276], ["O", 0.2863, 0.2252, 0.7424], ["O", 0.7354, 0.853, 0.9627], ["O", 0.4229, 0.7299, 0.852], ["O", 0.1971, 0.8365, 0.5923], ["O", 0.4983, 0.4946, 0.5904], ["O", 0.5025, 0.1316, 0.6346], ["O", 0.4676, 0.79, 0.6785], ["O", 0.5044, 0.0233, 0.5905], ["Ba", 0.3371, 0.9592, 0.6752], ["O", 0.8652, 0.6015, 0.7505], ["O", 0.8146, 0.3049, 0.6333], ["O", 0.1276, 0.0081, 0.7022], ["O", 0.267, 0.7415, 0.8047], ["Ba", 0.4792, 0.9333, 0.8816], ["O", 0.0462, 0.5067, 0.9628], ["Ti", 0.2414, 0.1912, 0.7059], ["Ba", 0.2395, 0.2588, 0.6226], ["Ba", 0.0863, 0.4564, 0.8113], ["O", 0.2579, 0.2051, 0.7998], ["O", 0.5467, 0.6808, 0.9134], ["Ba", 0.531, 0.2001, 0.7385], ["Ti", 0.8462, 0.0089, 0.6101], ["O", 0.8308, 0.9063, 0.6389], ["O", 0.7978, 0.3339, 0.8399], ["O", 0.8593, 0.6198, 0.6935], ["O", 0.328, 0.4455, 0.8277], ["O", 0.1184, 0.331, 0.5889], ["O", 0.148, 0.0064, 0.8978], ["Ba", 0.5432, 0.2198, 0.8251], ["Ba", 0.4297, 0.5133, 0.7745], ["O", 0.0718, 0.5614, 0.7167], ["Ti", 0.8681, 0.5158, 0.8456], ["Ba", 0.012, 0.3052, 0.7407], ["O", 0.8112, 0.648, 0.5899], ["O", 0.4504, 0.609, 0.9751]]}, "structure_after_r2scan": {"lattice_angstrom": [[9.567, 5.524, 0.0], [-9.567, 5.524, 0.0], [0.0, 0.0, 50.615]], "sites_fractional": [["Ga", 0.0003, 0.5007, 0.5552], ["Ga", 0.1711, 0.8329, 0.5549], ["Ga", 0.0021, 0.0008, 0.5554], ["Ga", 0.16, 0.3317, 0.5541], ["Ga", 0.3358, 0.6662, 0.5552], ["Ga", 0.3353, 0.1655, 0.5526], ["Ga", 0.4971, 0.4986, 0.5534], ["Ga", 0.6717, 0.8366, 0.554], ["Ga", 0.5017, 0.9994, 0.5537], ["Ga", 0.6661, 0.3294, 0.5542], ["Ga", 0.8323, 0.6656, 0.5539], ["Ga", 0.8339, 0.1667, 0.5533], ["N", 0.1684, 0.6655, 0.5422], ["N", 0.3345, 0.9981, 0.5408], ["N", 0.1675, 0.167, 0.5419], ["N", 0.3305, 0.4981, 0.542], ["N", 0.5015, 0.832, 0.542], ["N", 0.5012, 0.3333, 0.5411], ["N", 0.6659, 0.6667, 0.5414], ["N", 0.8381, 0.0025, 0.541], ["N", 0.667, 0.1658, 0.5411], ["N", 0.8337, 0.4987, 0.5419], ["N", 0.0022, 0.8328, 0.5428], ["N", 0.9967, 0.3353, 0.5409], ["Ga", 0.1668, 0.6663, 0.5035], ["Ga", 0.3334, 0.9993, 0.5028], ["Ga", 0.1663, 0.1666, 0.5033], ["Ga", 0.3327, 0.4998, 0.5033], ["Ga", 0.5001, 0.8329, 0.5034], ["Ga", 0.5005, 0.3334, 0.5028], ["Ga", 0.6667, 0.6669, 0.5031], ["Ga", 0.8343, 0.0005, 0.503], ["Ga", 0.6668, 0.1668, 0.5029], ["Ga", 0.8338, 0.4996, 0.5034], ["Ga", 0.0007, 0.8336, 0.5037], ["Ga", 0.9994, 0.334, 0.5029], ["N", 0.0, 0.5, 0.4904], ["N", 0.1667, 0.8333, 0.4904], ["N", 0.0, 0.0, 0.4904], ["N", 0.1667, 0.3333, 0.4904], ["N", 0.3333, 0.6667, 0.4904], ["N", 0.3333, 0.1667, 0.4904], ["N", 0.5, 0.5, 0.4904], ["N", 0.6667, 0.8333, 0.4904], ["N", 0.5, 0.0, 0.4904], ["N", 0.6667, 0.3333, 0.4904], ["N", 0.8333, 0.6667, 0.4904], ["N", 0.8333, 0.1667, 0.4904], ["Ga", 0.0, 0.5, 0.4517], ["Ga", 0.1667, 0.8333, 0.4517], ["Ga", 0.0, 0.0, 0.4517], ["Ga", 0.1667, 0.3333, 0.4517], ["Ga", 0.3333, 0.6667, 0.4517], ["Ga", 0.3333, 0.1667, 0.4517], ["Ga", 0.5, 0.5, 0.4517], ["Ga", 0.6667, 0.8333, 0.4517], ["Ga", 0.5, 0.0, 0.4517], ["Ga", 0.6667, 0.3333, 0.4517], ["Ga", 0.8333, 0.6667, 0.4517], ["Ga", 0.8333, 0.1667, 0.4517], ["N", 0.1667, 0.6667, 0.4391], ["N", 0.3333, 1.0, 0.4391], ["N", 0.1667, 0.1667, 0.4391], ["N", 0.3333, 0.5, 0.4391], ["N", 0.5, 0.8333, 0.4391], ["N", 0.5, 0.3333, 0.4391], ["N", 0.6667, 0.6667, 0.4391], ["N", 0.8333, 1.0, 0.4391], ["N", 0.6667, 0.1667, 0.4391], ["N", 0.8333, 0.5, 0.4391], ["N", 0.0, 0.8333, 0.4391], ["N", 1.0, 0.3333, 0.4391], ["Ga", 0.1667, 0.6667, 0.4004], ["Ga", 0.3333, 1.0, 0.4004], ["Ga", 0.1667, 0.1667, 0.4004], ["Ga", 0.3333, 0.5, 0.4004], ["Ga", 0.5, 0.8333, 0.4004], ["Ga", 0.5, 0.3333, 0.4004], ["Ga", 0.6667, 0.6667, 0.4004], ["Ga", 0.8333, 1.0, 0.4004], ["Ga", 0.6667, 0.1667, 0.4004], ["Ga", 0.8333, 0.5, 0.4004], ["Ga", 0.0, 0.8333, 0.4004], ["Ga", 1.0, 0.3333, 0.4004], ["N", 0.0, 0.5, 0.3877], ["N", 0.1667, 0.8333, 0.3877], ["N", 0.0, 0.0, 0.3877], ["N", 0.1667, 0.3333, 0.3877], ["N", 0.3333, 0.6667, 0.3877], ["N", 0.3333, 0.1667, 0.3877], ["N", 0.5, 0.5, 0.3877], ["N", 0.6667, 0.8333, 0.3877], ["N", 0.5, 0.0, 0.3877], ["N", 0.6667, 0.3333, 0.3877], ["N", 0.8333, 0.6667, 0.3877], ["N", 0.8333, 0.1667, 0.3877], ["Ga", 0.0, 0.5, 0.3491], ["Ga", 0.1667, 0.8333, 0.3491], ["Ga", 0.0, 0.0, 0.3491], ["Ga", 0.1667, 0.3333, 0.3491], ["Ga", 0.3333, 0.6667, 0.3491], ["Ga", 0.3333, 0.1667, 0.3491], ["Ga", 0.5, 0.5, 0.3491], ["Ga", 0.6667, 0.8333, 0.3491], ["Ga", 0.5, 0.0, 0.3491], ["Ga", 0.6667, 0.3333, 0.3491], ["Ga", 0.8333, 0.6667, 0.3491], ["Ga", 0.8333, 0.1667, 0.3491], ["N", 0.1667, 0.6667, 0.3364], ["N", 0.3333, 1.0, 0.3364], ["N", 0.1667, 0.1667, 0.3364], ["N", 0.3333, 0.5, 0.3364], ["N", 0.5, 0.8333, 0.3364], ["N", 0.5, 0.3333, 0.3364], ["N", 0.6667, 0.6667, 0.3364], ["N", 0.8333, 1.0, 0.3364], ["N", 0.6667, 0.1667, 0.3364], ["N", 0.8333, 0.5, 0.3364], ["N", 0.0, 0.8333, 0.3364], ["N", 1.0, 0.3333, 0.3364], ["H", 0.3333, 1.0, 0.3163], ["H", 0.1667, 0.1667, 0.3163], ["H", 0.3333, 0.5, 0.3163], ["H", 0.5, 0.8333, 0.3163], ["H", 0.6667, 0.6667, 0.3163], ["H", 0.6667, 0.1667, 0.3163], ["H", 0.8333, 0.5, 0.3163], ["H", 0.0, 0.8333, 0.3163], ["H", 1.0, 0.3333, 0.3163], ["Ga", 0.0102, 0.5047, 0.9982], ["Ga", 0.1704, 0.8354, 0.9965], ["Ga", 0.9938, 0.9994, 0.0094], ["Ga", 0.163, 0.3275, 0.0011], ["Ga", 0.3495, 0.6575, 0.0024], ["Ga", 0.3371, 0.168, 0.998], ["Ga", 0.4912, 0.5109, 0.0019], ["Ga", 0.6668, 0.8287, 0.9956], ["Ga", 0.4978, 0.9968, 0.9984], ["Ga", 0.6638, 0.3421, 0.9965], ["Ga", 0.8327, 0.665, 0.0051], ["Ga", 0.8304, 0.1711, 0.9993], ["N", 0.1785, 0.6709, 0.0108], ["N", 0.3325, 0.9999, 0.012], ["N", 0.166, 0.1628, 0.0134], ["N", 0.3202, 0.4857, 0.0168], ["N", 0.5079, 0.834, 0.0125], ["N", 0.4986, 0.3419, 0.0118], ["N", 0.6689, 0.6685, 0.0131], ["N", 0.8275, 0.002, 0.0126], ["N", 0.6634, 0.1719, 0.011], ["N", 0.8404, 0.5017, 0.0115], ["N", 0.0005, 0.8328, 0.0128], ["N", 0.9985, 0.3341, 0.0128], ["Ga", 0.1685, 0.6672, 0.0501], ["Ga", 0.3335, 0.0001, 0.0502], ["Ga", 0.1703, 0.1696, 0.052], ["Ga", 0.3316, 0.4984, 0.0535], ["Ga", 0.5017, 0.8345, 0.0508], ["Ga", 0.4998, 0.3342, 0.0503], ["Ga", 0.6657, 0.6675, 0.0517], ["Ga", 0.8285, 0.0003, 0.0516], ["Ga", 0.6654, 0.1675, 0.0499], ["Ga", 0.8339, 0.4974, 0.0509], ["Ga", 0.0018, 0.8319, 0.0524], ["Ga", 0.0, 0.3336, 0.0509], ["N", 0.0, 0.5, 0.064], ["N", 0.1667, 0.8333, 0.064], ["N", 0.0, 0.0, 0.064], ["N", 0.1667, 0.3333, 0.064], ["N", 0.3333, 0.6667, 0.064], ["N", 0.3333, 0.1667, 0.064], ["N", 0.5, 0.5, 0.064], ["N", 0.6667, 0.8333, 0.064], ["N", 0.5, 0.0, 0.064], ["N", 0.6667, 0.3333, 0.064], ["N", 0.8333, 0.6667, 0.064], ["N", 0.8333, 0.1667, 0.064], ["Ga", 0.0, 0.5, 0.1026], ["Ga", 0.1667, 0.8333, 0.1026], ["Ga", 0.0, 0.0, 0.1026], ["Ga", 0.1667, 0.3333, 0.1026], ["Ga", 0.3333, 0.6667, 0.1026], ["Ga", 0.3333, 0.1667, 0.1026], ["Ga", 0.5, 0.5, 0.1026], ["Ga", 0.6667, 0.8333, 0.1026], ["Ga", 0.5, 0.0, 0.1026], ["Ga", 0.6667, 0.3333, 0.1026], ["Ga", 0.8333, 0.6667, 0.1026], ["Ga", 0.8333, 0.1667, 0.1026], ["N", 0.1667, 0.6667, 0.1153], ["N", 0.3333, 1.0, 0.1153], ["N", 0.1667, 0.1667, 0.1153], ["N", 0.3333, 0.5, 0.1153], ["N", 0.5, 0.8333, 0.1153], ["N", 0.5, 0.3333, 0.1153], ["N", 0.6667, 0.6667, 0.1153], ["N", 0.8333, 1.0, 0.1153], ["N", 0.6667, 0.1667, 0.1153], ["N", 0.8333, 0.5, 0.1153], ["N", 0.0, 0.8333, 0.1153], ["N", 1.0, 0.3333, 0.1153], ["Ga", 0.1667, 0.6667, 0.1539], ["Ga", 0.3333, 1.0, 0.1539], ["Ga", 0.1667, 0.1667, 0.1539], ["Ga", 0.3333, 0.5, 0.1539], ["Ga", 0.5, 0.8333, 0.1539], ["Ga", 0.5, 0.3333, 0.1539], ["Ga", 0.6667, 0.6667, 0.1539], ["Ga", 0.8333, 1.0, 0.1539], ["Ga", 0.6667, 0.1667, 0.1539], ["Ga", 0.8333, 0.5, 0.1539], ["Ga", 0.0, 0.8333, 0.1539], ["Ga", 1.0, 0.3333, 0.1539], ["N", 0.0, 0.5, 0.1666], ["N", 0.1667, 0.8333, 0.1666], ["N", 0.0, 0.0, 0.1666], ["N", 0.1667, 0.3333, 0.1666], ["N", 0.3333, 0.6667, 0.1666], ["N", 0.3333, 0.1667, 0.1666], ["N", 0.5, 0.5, 0.1666], ["N", 0.6667, 0.8333, 0.1666], ["N", 0.5, 0.0, 0.1666], ["N", 0.6667, 0.3333, 0.1666], ["N", 0.8333, 0.6667, 0.1666], ["N", 0.8333, 0.1667, 0.1666], ["Ga", 0.0, 0.5, 0.2052], ["Ga", 0.1667, 0.8333, 0.2052], ["Ga", 0.0, 0.0, 0.2052], ["Ga", 0.1667, 0.3333, 0.2052], ["Ga", 0.3333, 0.6667, 0.2052], ["Ga", 0.3333, 0.1667, 0.2052], ["Ga", 0.5, 0.5, 0.2052], ["Ga", 0.6667, 0.8333, 0.2052], ["Ga", 0.5, 0.0, 0.2052], ["Ga", 0.6667, 0.3333, 0.2052], ["Ga", 0.8333, 0.6667, 0.2052], ["Ga", 0.8333, 0.1667, 0.2052], ["N", 0.1667, 0.6667, 0.2179], ["N", 0.3333, 1.0, 0.2179], ["N", 0.1667, 0.1667, 0.2179], ["N", 0.3333, 0.5, 0.2179], ["N", 0.5, 0.8333, 0.2179], ["N", 0.5, 0.3333, 0.2179], ["N", 0.6667, 0.6667, 0.2179], ["N", 0.8333, 1.0, 0.2179], ["N", 0.6667, 0.1667, 0.2179], ["N", 0.8333, 0.5, 0.2179], ["N", 0.0, 0.8333, 0.2179], ["N", 1.0, 0.3333, 0.2179], ["H", 0.3333, 1.0, 0.238], ["H", 0.1667, 0.1667, 0.238], ["H", 0.3333, 0.5, 0.238], ["H", 0.5, 0.8333, 0.238], ["H", 0.6667, 0.6667, 0.238], ["H", 0.6667, 0.1667, 0.238], ["H", 0.8333, 0.5, 0.238], ["H", 0.0, 0.8333, 0.238], ["H", 1.0, 0.3333, 0.238], ["O", 0.3249, 0.1773, 0.9631], ["O", 0.2969, 0.0693, 0.851], ["Ti", 0.8168, 0.4225, 0.7786], ["Ba", 0.2536, 0.5073, 0.6811], ["Ti", 0.6536, 0.4863, 0.6026], ["Ti", 0.1851, 0.6212, 0.6117], ["O", 0.1424, 0.4604, 0.6321], ["O", 0.7804, 0.286, 0.7089], ["Ba", 0.0261, 0.7287, 0.9009], ["Ba", 0.7882, 0.9973, 0.8055], ["Ti", 0.9796, 0.3179, 0.6132], ["O", 0.1258, 0.8621, 0.7657], ["O", 0.1576, 0.3142, 0.9645], ["O", 0.4535, 0.2179, 0.9028], ["O", 0.995, 0.9982, 0.592], ["O", 0.2695, 0.7486, 0.8985], ["O", 0.8516, 0.194, 0.963], ["O", 0.2302, 0.0042, 0.6347], ["O", 0.1976, 0.4363, 0.7652], ["Ba", 0.8363, 0.0729, 0.6737], ["Ba", 0.6501, 0.6755, 0.8636], ["O", 0.8571, 0.2849, 0.7787], ["O", 0.6575, 0.3285, 0.5911], ["Ba", 0.2442, 0.6842, 0.7494], ["Ba", 0.628, 0.1679, 0.9341], ["Ba", 0.6549, 0.3433, 0.6667], ["O", 0.8252, 0.1656, 0.59], ["O", 0.6585, 0.3802, 0.9622], ["O", 0.7344, 0.8816, 0.7108], ["O", 0.6885, 0.9737, 0.9131], ["O", 0.9083, 0.5391, 0.8074], ["O", 0.2422, 0.2595, 0.8712], ["Ba", 0.1375, 0.8116, 0.8174], ["Ba", 0.2335, 0.5162, 0.8808], ["Ba", 0.4638, 0.4056, 0.9386], ["O", 0.7012, 0.8614, 0.5895], ["O", 0.1641, 0.2423, 0.6954], ["O", 0.4688, 0.9064, 0.722], ["Ba", 0.5504, 0.7187, 0.6277], ["Ba", 0.3167, 0.7391, 0.9444], ["O", 0.49, 0.9698, 0.9634], ["O", 0.132, 0.8243, 0.9617], ["O", 0.6287, 0.3414, 0.7776], ["O", 0.3331, 0.1446, 0.5889], ["O", 0.0414, 0.5194, 0.8551], ["Ti", 0.3389, 0.0094, 0.6078], ["Ti", 0.6908, 0.8227, 0.9264], ["O", 0.8597, 0.6305, 0.86], ["O", 0.9782, 0.1724, 0.6314], ["Ba", 0.9356, 0.0761, 0.8819], ["O", 0.8346, 0.8249, 0.9093], ["O", 0.4198, 0.1885, 0.695], ["O", 0.0151, 0.5081, 0.5925], ["Ti", 0.2189, 0.1949, 0.8327], ["Ti", 0.2925, 0.1347, 0.884], ["O", 0.34, 0.664, 0.5922], ["Ba", 0.9873, 0.78, 0.6282], ["O", 0.644, 0.5173, 0.6365], ["O", 0.0324, 0.3278, 0.9149], ["O", 0.5116, 0.9498, 0.8192], ["Ti", 0.1529, 0.0353, 0.7688], ["Ti", 0.0177, 0.335, 0.9493], ["Ti", 0.657, 0.1351, 0.6152], ["O", 0.5574, 0.7315, 0.7945], ["Ba", 0.0795, 0.0145, 0.9473], ["O", 0.4415, 0.6308, 0.7259], ["O", 0.9863, 0.0217, 0.7644], ["O", 0.681, 0.0056, 0.6317], ["Ti", 0.9018, 0.4726, 0.7142], ["Ti", 0.4405, 0.7601, 0.8145], ["Ti", 0.5425, 0.7978, 0.7098], ["O", 0.042, 0.1566, 0.8306], ["O", 0.2124, 0.7286, 0.6395], ["O", 0.7414, 0.9213, 0.8519], ["Ba", 0.9044, 0.7917, 0.7261], ["O", 0.2806, 0.167, 0.744], ["O", 0.7433, 0.8421, 0.9629], ["O", 0.4205, 0.6847, 0.8474], ["O", 0.2001, 0.8354, 0.5913], ["O", 0.5003, 0.4903, 0.59], ["O", 0.5046, 0.1147, 0.6346], ["O", 0.4769, 0.7618, 0.676], ["O", 0.5069, 0.0157, 0.5899], ["Ba", 0.3439, 0.926, 0.6736], ["O", 0.8865, 0.5316, 0.7483], ["O", 0.8135, 0.2927, 0.6323], ["O", 0.136, 0.9606, 0.7015], ["O", 0.2645, 0.6922, 0.8007], ["Ba", 0.5145, 0.9183, 0.8734], ["O", 0.043, 0.5026, 0.9622], ["Ti", 0.2457, 0.1429, 0.707], ["Ba", 0.2341, 0.2409, 0.6228], ["Ba", 0.1065, 0.4146, 0.8101], ["O", 0.2248, 0.0792, 0.8024], ["O", 0.535, 0.6681, 0.9132], ["Ba", 0.5443, 0.155, 0.7366], ["Ti", 0.8477, 0.9948, 0.6105], ["O", 0.8337, 0.8882, 0.6382], ["O", 0.7327, 0.3176, 0.8473], ["O", 0.8564, 0.5708, 0.6933], ["O", 0.3245, 0.3571, 0.8176], ["O", 0.1161, 0.3171, 0.5889], ["O", 0.1379, 0.0015, 0.9007], ["Ba", 0.5214, 0.1862, 0.8197], ["Ba", 0.4394, 0.4807, 0.7688], ["O", 0.0803, 0.5083, 0.7118], ["Ti", 0.8753, 0.492, 0.8442], ["Ba", 0.0157, 0.252, 0.7399], ["O", 0.8101, 0.6407, 0.5901], ["O", 0.4511, 0.6104, 0.9748]]}, "definitions": "The barrier for holes is the channel's valence edge less the insulator's, and that for electrons is the insulator's conduction edge less the channel's. By our own rule, the glass's valence edge passes over one filled level for every 20 anions, which in oxides usually puts it 0.2 to 0.7 eV under the highest, and with nitrogen can put it further. Its conduction edge passes over up to as many empty levels that are spread over fewer than ten atoms.", "run_times": ["r²SCAN and HSE06 on the channel's crystal (4 atoms): 11 s on 16 vCPUs (Intel Xeon).", "melt, quench and vibrations of the glass with PET-MAD, 6 runs (96 atoms): 1,860 to 1,978 s each on 4 vCPUs (AMD EPYC).", "r²SCAN relaxation of the glass in the DFT code, 6 runs (96 atoms): 281 to 970 s each on 16 vCPUs (AMD EPYC, Intel Xeon).", "levels of the glass in the DFT code, once with HSE06 and twice with dielectric-dependent PBE0, 6 runs (96 atoms): 340 to 769 s each on 16 vCPUs (AMD EPYC, Intel Xeon).", "melt and quench of the insulator on the channel with PET-MAD, 10 runs (278 atoms): 616 to 1,080 s each on 16 vCPUs (AMD EPYC, Intel Xeon).", "r²SCAN relaxation of the stack in the DFT code, 10 runs (368 atoms): 624 to 1,357 s each on 16 vCPUs (Intel Xeon)."]}